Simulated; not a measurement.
{"material": "PtCoO₂ on Si(111)", "family": "metallic compounds on silicon and germanium", "design": {"semiconductor": "Si", "face": "(111)", "contact": "PtCoO2"}, "name": "PtCoO₂ on Si(111)", "semiconductor": "Si", "semiconductor_face": "(111)", "contact": "PtCoO2", "contact_structure": "delafossite", "contact_space_group": "R-3m", "spin": "none, so any magnetic order is left out", "terminating_element": null, "segregated_element": null, "method": "Periodic cells of alternating semiconductor and contact, each with two interfaces and its own orientation of the contact, which takes the strain. The learned potential PET-MAD chose each cell's endings and arrangement. Our DFT code then relaxed all but the semiconductor's middle in r²SCAN (PAW, 480 eV). A barrier joins r²SCAN's Fermi level to the bulk's HSE06 band edges through the electrostatic potential in that middle, with spin–orbit coupling in the valence edge. It and the interface energy are means of the cell's two interfaces. The interface energy is against the bulk semiconductor and the strained contact, whose strain energy is the learned potential's, at the chemical potentials given, which are in the middle of any range that is left free, and against the pure element for any added atoms. That with no reservoir has each cell at the potentials that favour it least, of those that the two crystals allow. A relaxation has settled once its forces are under 0.12 eV/Å and the next step promises under 0.03 eV, or once they are under 0.35 eV/Å and two steps have gained under 0.03 eV.", "check_against_measurements": {"summary": "This method failed its comparison with measurements on such contacts. Against published barriers of 12 compound contacts on Si and Ge, half of them sputtered nitrides and most with one reading, it was 0.30 eV off (root mean square). The difference between two contacts was 0.36 eV off, which is worse than the 0.26 eV of predicting none, and had the right sign in only 7 of 18 pairs that differ by 0.2 eV or more. Three of the nitrides, including the worst miss, had an amorphous layer at the interface, which the calculation lacks, but it fails without them too. SiGe and interface energies are unchecked. So these values are this method's, and aren't known to be a real contact's.", "properties": {}}, "notes": ["every interface is clean and at 0 K; the search lets the outer 3 to 4 Å of each crystal mix, which for a reactive metal can take up most or all of the contact, as that may be only 11 Å thick", "the search is short and can miss the lowest arrangement, and the barriers have no image lowering or band bending", "the k-mesh is shifted to leave out the zone's centre, so states at a band's very edge aren't sampled; a negative barrier means that the Fermi level lies in the band, and its size is rough", "VASP supplied the band edges' small steps from the k-mesh to the true extrema, and the spin–orbit shift"], "caution": "Some of these results are doubtful; see the notes after them.", "electron_barrier_eV": 0.05, "hole_barrier_eV": 1.07, "hse06_band_gap_eV": 1.12, "interface_energy_J_per_m2": -4.19, "interface_energy_with_no_reservoir_J_per_m2": -2.07, "values_are": "means over the cells", "cells_without_a_result": 0, "barrier_standard_error_eV": 0.16, "barrier_standard_error_is": "from the difference between a cell's two interfaces", "chemical_potentials_against_the_elements_eV": {"Si": 0.0, "Pt": -1.44, "Co": -1.44, "O": -0.72}, "cells": [{"contact_face": "(0001)", "contact_strains_percent": [0.0, 0.0], "area_angstrom2": 89.7, "formula": "Co26O81Pt39Si127", "electron_barrier_eV": 0.02, "hole_barrier_eV": 1.1, "interface_energy_J_per_m2": -3.95, "k_mesh": [4, 4, 1], "largest_force_eV_per_angstrom": 0.057, "relaxation_settled": true, "thickest_mixed_layer_angstrom": 2.5, "contact_atoms": 146, "contact_atoms_over_3.6_angstrom_from_the_semiconductors": 91, "structure_from_the_learned_potential": {"lattice_angstrom": [[-1.923, 9.993, 0.0], [-7.693, -6.662, 0.0], [0.538, 3.29, 45.014]], "species": ["Pt", "Pt", "Pt", "Pt", "Pt", "Pt", "Pt", "Pt", "Pt", "Pt", "Pt", "Pt", "Pt", "O", "O", "O", "O", "O", "O", "O", "O", "O", "O", "O", "O", "O", "Si", "Si", "Si", "Si", "Si", "Si", "Si", "O", "Si", "O", "Si", "Si", "Si", "Si", "Si", "Si", "Si", "Si", "Si", "Si", "Si", "Si", "Si", "Si", "Si", "Si", "Si", "Si", "Si", "Si", "Si", "Si", "Si", "Si", "Si", "Si", "Si", "Si", "Si", "Si", "Si", "Si", "Si", "Si", "Si", "Si", "Si", "Si", "Si", "Si", "Si", "Si", "Si", "Si", "Si", "Si", "Si", "Si", "Si", "Si", "Si", "Si", "Si", "Si", "Si", "Si", "Si", "Si", "Si", "Si", "Si", "Si", "Si", "Si", "Si", "Si", "Si", "Si", "Si", "Si", "Si", "Si", "Si", "Si", "Si", "Si", "Si", "Si", "Si", "Si", "Si", "Si", "Si", "Si", "Si", "Si", "Si", "Si", "Si", "Si", "Si", "Si", "Si", "Si", "Si", "Si", "Si", "Si", "Si", "Si", "Si", "Si", "Si", "Si", "Si", "Si", "Si", "Si", "Si", "Si", "Si", "O", "Si", "Si", "Si", "Si", "Si", "Si", "Si", "Si", "O", "O", "O", "O", "O", "O", "O", "O", "O", "O", "O", "O", "O", "Pt", "Pt", "Pt", "Pt", "Pt", "Pt", "Pt", "Pt", "Pt", "Pt", "Pt", "Pt", "Pt", "O", "O", "O", "O", "O", "O", "O", "O", "O", "O", "O", "O", "O", "Co", "Co", "Co", "Co", "Co", "Co", "Co", "Co", "Co", "Co", "Co", "Co", "Co", "O", "O", "O", "O", "O", "O", "O", "O", "O", "O", "O", "O", "O", "Pt", "Pt", "Pt", "Pt", "Pt", "Pt", "Pt", "Pt", "Pt", "Pt", "Pt", "Pt", "Pt", "O", "O", "O", "O", "O", "O", "O", "O", "O", "O", "O", "O", "O", "Co", "Co", "Co", "Co", "Co", "Co", "Co", "Co", "Co", "Co", "Co", "Co", "Co", "O", "O", "O", "O", "O", "O", "O", "O", "O", "O", "O", "O", "O"], "cartesian_positions_angstrom": [[-2.403, 6.244, -16.691], [-1.196, 3.667, -16.636], [-1.659, -1.18, -16.661], [-7.256, -0.671, -16.633], [-4.46, -0.94, -16.611], [-2.879, 1.378, -16.603], [-8.469, 1.884, -16.622], [-5.212, 6.466, -16.599], [-6.069, -3.22, -16.583], [-7.714, -5.518, -16.594], [-6.85, 4.172, -16.571], [-5.665, 1.634, -16.574], [-4.034, 3.932, -16.575], [-2.362, 6.188, -14.731], [-1.722, -1.112, -14.702], [-8.405, 1.87, -14.632], [-5.29, 6.37, -14.598], [-7.682, -5.382, -14.583], [-1.066, 3.736, -14.507], [-7.233, -0.75, -14.471], [-4.457, -0.915, -14.421], [-3.085, 1.314, -14.413], [-6.79, 4.074, -14.33], [-4.195, 3.882, -14.264], [-6.166, -3.068, -14.246], [-5.699, 1.748, -14.213], [-1.14, 5.391, -14.168], [-2.856, -0.344, -13.943], [-7.574, -3.983, -13.863], [-5.456, 5.007, -13.83], [-7.207, 2.491, -13.829], [-5.872, -1.475, -13.765], [-4.208, 2.315, -13.694], [-1.259, 5.364, -12.594], [-2.076, -0.638, -11.732], [-3.823, 7.738, -11.631], [-7.64, -4.306, -11.51], [-7.684, 2.237, -11.506], [-5.76, 5.377, -11.488], [-5.787, -1.131, -11.419], [-3.924, 2.273, -11.359], [-1.77, 5.44, -11.053], [-7.693, -6.54, -10.84], [-3.846, 6.415, -10.674], [-5.691, -3.339, -10.648], [-3.942, 0.073, -10.58], [-5.848, 3.291, -10.51], [-1.901, 3.214, -10.507], [-7.626, 0.063, -10.494], [-0.013, 0.013, -8.392], [-3.844, 6.671, -8.296], [-5.749, -3.345, -8.278], [-3.86, 0.001, -8.233], [-5.78, 3.343, -8.185], [-1.916, 3.289, -8.18], [-7.647, 0.044, -8.172], [-1.925, 7.804, -7.495], [-7.728, 4.436, -7.472], [-3.843, -2.23, -7.468], [-7.672, -2.218, -7.469], [-1.91, 1.071, -7.456], [-3.839, 4.457, -7.458], [-5.74, 1.132, -7.412], [-7.693, -2.221, -5.104], [-1.923, 7.773, -5.104], [-5.77, 1.11, -5.104], [-7.693, 4.442, -5.104], [-1.923, 1.11, -5.104], [-3.846, 4.442, -5.104], [-3.846, -2.221, -5.104], [-5.77, -1.11, -4.318], [-7.693, 2.221, -4.318], [-3.846, 2.221, -4.318], [-5.77, 5.552, -4.318], [-7.693, -4.442, -4.318], [-1.923, 5.552, -4.318], [-1.923, -1.11, -4.318], [-5.77, -1.11, -1.963], [-7.693, 2.221, -1.963], [-3.846, 2.221, -1.963], [-5.77, 5.552, -1.963], [-7.693, -4.442, -1.963], [-1.923, 5.552, -1.963], [-1.923, -1.11, -1.963], [-3.846, 0.0, -1.178], [-5.77, 3.331, -1.178], [-1.923, 3.331, -1.178], [-3.846, 6.662, -1.178], [-5.77, -3.331, -1.178], [-7.693, 0.0, -1.178], [-1.923, 9.993, -1.178], [-3.846, 0.0, 1.178], [-5.77, 3.331, 1.178], [-1.923, 3.331, 1.178], [-3.846, 6.662, 1.178], [-5.77, -3.331, 1.178], [-7.693, 0.0, 1.178], [-1.923, 9.993, 1.178], [-1.923, 1.11, 1.963], [-3.846, 4.442, 1.963], [-7.693, -2.221, 1.963], [-1.923, 7.773, 1.963], [-3.846, -2.221, 1.963], [-5.77, 1.11, 1.963], [-7.693, 4.442, 1.963], [-1.923, 1.11, 4.318], [-3.846, 4.442, 4.318], [-7.693, -2.221, 4.318], [-1.923, 7.773, 4.318], [-3.846, -2.221, 4.318], [-5.77, 1.11, 4.318], [-7.693, 4.442, 4.318], [-7.693, -4.442, 5.104], [-1.923, 5.552, 5.104], [-5.77, -1.11, 5.104], [-7.693, 2.221, 5.104], [-1.923, -1.11, 5.104], [-3.846, 2.221, 5.104], [-5.77, 5.552, 5.104], [-5.772, -1.097, 7.435], [-5.766, 5.547, 7.436], [-7.702, -4.465, 7.455], [-1.919, 5.556, 7.464], [-3.863, 2.224, 7.47], [-7.72, 2.225, 7.479], [-1.924, -1.113, 7.489], [-5.768, -3.326, 8.15], [-1.918, 3.331, 8.22], [-5.799, 3.341, 8.239], [-7.682, -0.003, 8.25], [-3.859, -0.002, 8.252], [-3.856, 6.642, 8.257], [-0.016, 0.002, 8.334], [-5.688, -3.287, 10.46], [-1.9, 3.337, 10.564], [-5.856, 3.333, 10.59], [-7.592, -0.124, 10.605], [-3.892, 0.028, 10.608], [-3.918, 6.559, 10.62], [-7.664, -6.448, 10.737], [-7.588, -2.305, 11.34], [-3.876, 4.324, 11.348], [-3.852, -2.199, 11.408], [-2.027, 1.166, 11.426], [-7.659, 4.64, 11.443], [-5.786, 1.173, 11.448], [-1.888, 7.194, 11.559], [-9.312, 2.156, 11.579], [-7.243, -2.242, 13.65], [-1.575, -1.247, 13.664], [-3.746, 3.993, 13.659], [-4.307, -2.462, 13.698], [-2.527, 1.359, 13.706], [-5.95, -4.954, 13.768], [-5.54, 1.595, 13.77], [-1.959, 6.376, 13.792], [-5.732, -1.681, 14.155], [-2.508, 2.959, 14.222], [-7.201, -3.82, 14.224], [-5.118, 3.232, 14.227], [-4.057, 0.878, 14.244], [-6.509, 5.968, 14.253], [-3.332, 5.464, 14.322], [-8.419, -1.29, 14.379], [-1.472, 0.328, 14.488], [-2.993, -1.877, 14.519], [-2.239, 7.844, 14.54], [-6.811, 1.044, 14.521], [-8.08, 3.677, 14.524], [-7.323, -3.871, 16.51], [-5.244, 3.314, 16.511], [-5.71, -1.558, 16.528], [-6.433, 5.871, 16.524], [-2.43, 3.028, 16.522], [-4.082, 0.75, 16.527], [-8.082, 3.583, 16.532], [-6.876, 1.026, 16.536], [-3.584, 5.573, 16.547], [-8.477, -1.304, 16.56], [-1.302, 0.454, 16.574], [-2.935, -1.851, 16.596], [-2.041, 7.911, 16.602], [-4.076, 0.732, 18.53], [-5.266, 3.308, 18.52], [-6.893, 0.998, 18.54], [-8.509, -1.305, 18.544], [-2.44, 3.047, 18.526], [-6.436, 5.861, 18.528], [-8.074, 3.547, 18.536], [-1.995, 7.918, 18.575], [-3.634, 5.61, 18.543], [-5.699, -1.56, 18.538], [-7.334, -3.875, 18.519], [-1.257, 0.482, 18.555], [-2.89, -1.826, 18.568], [-2.743, -0.2, 19.513], [-3.928, 2.363, 19.488], [-5.556, 0.058, 19.501], [-7.178, -2.252, 19.496], [-1.114, 2.108, 19.495], [-5.113, 4.923, 19.498], [-6.741, 2.618, 19.499], [-8.358, 0.313, 19.517], [-2.299, 4.668, 19.501], [-4.372, -2.509, 19.509], [-5.999, -4.818, 19.49], [-1.85, 9.539, 19.517], [-3.481, 7.229, 19.523], [-1.413, -1.137, 20.479], [-2.596, 1.431, 20.459], [-4.223, -0.884, 20.473], [-5.853, -3.193, 20.459], [-7.474, -5.487, 20.458], [-3.78, 3.982, 20.46], [-5.4, 1.681, 20.462], [-7.025, -0.632, 20.47], [-0.964, 3.732, 20.457], [-4.967, 6.542, 20.477], [-6.592, 4.244, 20.46], [-8.209, 1.937, 20.474], [-2.149, 6.284, 20.477], [-5.408, 1.678, 22.471], [-6.589, 4.244, 22.468], [-8.215, 1.927, 22.472], [-2.156, 6.28, 22.48], [-3.785, 3.985, 22.472], [-5.847, -3.19, 22.47], [-7.478, -5.495, 22.457], [-1.418, -1.148, 22.476], [-4.965, 6.542, 22.486], [-7.029, -0.634, 22.477], [-0.97, 3.728, 22.465], [-2.604, 1.427, 22.464], [-4.223, -0.887, 22.481], [-5.411, 1.679, 24.481], [-6.582, 4.246, 24.475], [-8.216, 1.922, 24.469], [-2.158, 6.278, 24.484], [-3.785, 3.991, 24.483], [-5.839, -3.187, 24.476], [-7.478, -5.499, 24.448], [-1.424, -1.155, 24.473], [-4.962, 6.545, 24.498], [-7.03, -0.634, 24.484], [-0.973, 3.729, 24.466], [-2.612, 1.427, 24.464], [-4.222, -0.888, 24.49], [-4.074, 0.735, 25.446], [-5.26, 3.301, 25.446], [-6.887, 0.99, 25.445], [-8.511, -1.321, 25.442], [-2.447, 3.042, 25.433], [-6.448, 5.861, 25.454], [-8.076, 3.56, 25.417], [-2.009, 7.91, 25.432], [-3.633, 5.605, 25.46], [-5.705, -1.575, 25.456], [-7.331, -3.878, 25.421], [-1.271, 0.482, 25.409], [-2.894, -1.823, 25.461], [-2.734, -0.191, 26.405], [-3.925, 2.358, 26.41], [-5.547, 0.051, 26.424], [-7.185, -2.269, 26.408], [-1.107, 2.095, 26.362], [-5.116, 4.918, 26.428], [-6.746, 2.626, 26.398], [-8.374, 0.304, 26.399], [-2.292, 4.664, 26.415], [-4.379, -2.507, 26.435], [-6.016, -4.818, 26.388], [-1.868, 9.546, 26.348], [-3.477, 7.232, 26.428]]}, "structure_relaxed_in_r2scan": {"lattice_angstrom": [[-1.923, 9.993, 0.0], [-7.693, -6.662, 0.0], [0.551, 3.293, 44.957]], "species": ["Pt", "Pt", "Pt", "Pt", "Pt", "Pt", "Pt", "Pt", "Pt", "Pt", "Pt", "Pt", "Pt", "O", "O", "O", "O", "O", "O", "O", "O", "O", "O", "O", "O", "O", "Si", "Si", "Si", "Si", "Si", "Si", "Si", "O", "Si", "O", "Si", "Si", "Si", "Si", "Si", "Si", "Si", "Si", "Si", "Si", "Si", "Si", "Si", "Si", "Si", "Si", "Si", "Si", "Si", "Si", "Si", "Si", "Si", "Si", "Si", "Si", "Si", "Si", "Si", "Si", "Si", "Si", "Si", "Si", "Si", "Si", "Si", "Si", "Si", "Si", "Si", "Si", "Si", "Si", "Si", "Si", "Si", "Si", "Si", "Si", "Si", "Si", "Si", "Si", "Si", "Si", "Si", "Si", "Si", "Si", "Si", "Si", "Si", "Si", "Si", "Si", "Si", "Si", "Si", "Si", "Si", "Si", "Si", "Si", "Si", "Si", "Si", "Si", "Si", "Si", "Si", "Si", "Si", "Si", "Si", "Si", "Si", "Si", "Si", "Si", "Si", "Si", "Si", "Si", "Si", "Si", "Si", "Si", "Si", "Si", "Si", "Si", "Si", "Si", "Si", "Si", "Si", "Si", "Si", "Si", "Si", "O", "Si", "Si", "Si", "Si", "Si", "Si", "Si", "Si", "O", "O", "O", "O", "O", "O", "O", "O", "O", "O", "O", "O", "O", "Pt", "Pt", "Pt", "Pt", "Pt", "Pt", "Pt", "Pt", "Pt", "Pt", "Pt", "Pt", "Pt", "O", "O", "O", "O", "O", "O", "O", "O", "O", "O", "O", "O", "O", "Co", "Co", "Co", "Co", "Co", "Co", "Co", "Co", "Co", "Co", "Co", "Co", "Co", "O", "O", "O", "O", "O", "O", "O", "O", "O", "O", "O", "O", "O", "Pt", "Pt", "Pt", "Pt", "Pt", "Pt", "Pt", "Pt", "Pt", "Pt", "Pt", "Pt", "Pt", "O", "O", "O", "O", "O", "O", "O", "O", "O", "O", "O", "O", "O", "Co", "Co", "Co", "Co", "Co", "Co", "Co", "Co", "Co", "Co", "Co", "Co", "Co", "O", "O", "O", "O", "O", "O", "O", "O", "O", "O", "O", "O", "O"], "cartesian_positions_angstrom": [[-2.404, 6.251, -16.657], [-1.196, 3.674, -16.609], [-1.66, -1.184, -16.643], [-7.264, -0.667, -16.605], [-4.452, -0.944, -16.58], [-2.873, 1.376, -16.578], [-8.478, 1.887, -16.606], [-5.211, 6.473, -16.58], [-6.082, -3.225, -16.547], [-7.733, -5.522, -16.579], [-6.863, 4.177, -16.542], [-5.675, 1.637, -16.538], [-4.033, 3.947, -16.544], [-2.37, 6.19, -14.687], [-1.719, -1.107, -14.677], [-8.411, 1.865, -14.611], [-5.297, 6.381, -14.568], [-7.686, -5.387, -14.561], [-1.066, 3.738, -14.503], [-7.227, -0.748, -14.465], [-4.447, -0.916, -14.406], [-3.081, 1.316, -14.408], [-6.796, 4.079, -14.325], [-4.188, 3.89, -14.256], [-6.166, -3.069, -14.244], [-5.7, 1.745, -14.219], [-1.134, 5.394, -14.171], [-2.854, -0.335, -13.941], [-7.578, -3.98, -13.869], [-5.457, 5.006, -13.833], [-7.207, 2.494, -13.838], [-5.87, -1.478, -13.771], [-4.211, 2.317, -13.707], [-1.201, 5.336, -12.59], [-2.083, -0.649, -11.721], [-3.827, 7.727, -11.658], [-7.649, -4.301, -11.508], [-7.693, 2.23, -11.51], [-5.76, 5.38, -11.485], [-5.794, -1.123, -11.411], [-3.932, 2.272, -11.355], [-1.768, 5.439, -11.068], [-7.698, -6.539, -10.842], [-3.835, 6.414, -10.688], [-5.693, -3.338, -10.655], [-3.941, 0.068, -10.572], [-5.859, 3.29, -10.515], [-1.913, 3.216, -10.509], [-7.63, 0.067, -10.491], [-0.015, 0.015, -8.398], [-3.843, 6.676, -8.313], [-5.748, -3.344, -8.283], [-3.866, 0.005, -8.224], [-5.78, 3.344, -8.188], [-1.924, 3.289, -8.182], [-7.65, 0.045, -8.17], [-1.928, 7.805, -7.498], [-7.729, 4.437, -7.476], [-3.84, -2.23, -7.47], [-7.674, -2.22, -7.476], [-1.91, 1.073, -7.456], [-3.84, 4.461, -7.465], [-5.744, 1.134, -7.409], [-7.693, -2.221, -5.104], [-1.923, 7.773, -5.104], [-5.77, 1.11, -5.104], [-7.693, 4.442, -5.104], [-1.923, 1.11, -5.104], [-3.846, 4.442, -5.104], [-3.846, -2.221, -5.104], [-5.77, -1.11, -4.318], [-7.693, 2.221, -4.318], [-3.846, 2.221, -4.318], [-5.77, 5.552, -4.318], [-7.693, -4.442, -4.318], [-1.923, 5.552, -4.318], [-1.923, -1.11, -4.318], [-5.77, -1.11, -1.963], [-7.693, 2.221, -1.963], [-3.846, 2.221, -1.963], [-5.77, 5.552, -1.963], [-7.693, -4.442, -1.963], [-1.923, 5.552, -1.963], [-1.923, -1.11, -1.963], [-3.846, 0.0, -1.178], [-5.77, 3.331, -1.178], [-1.923, 3.331, -1.178], [-3.846, 6.662, -1.178], [-5.77, -3.331, -1.178], [-7.693, 0.0, -1.178], [-1.923, 9.993, -1.178], [-3.846, 0.0, 1.178], [-5.77, 3.331, 1.178], [-1.923, 3.331, 1.178], [-3.846, 6.662, 1.178], [-5.77, -3.331, 1.178], [-7.693, 0.0, 1.178], [-1.923, 9.993, 1.178], [-1.923, 1.11, 1.963], [-3.846, 4.442, 1.963], [-7.693, -2.221, 1.963], [-1.923, 7.773, 1.963], [-3.846, -2.221, 1.963], [-5.77, 1.11, 1.963], [-7.693, 4.442, 1.963], [-1.923, 1.11, 4.318], [-3.846, 4.442, 4.318], [-7.693, -2.221, 4.318], [-1.923, 7.773, 4.318], [-3.846, -2.221, 4.318], [-5.77, 1.11, 4.318], [-7.693, 4.442, 4.318], [-7.693, -4.442, 5.104], [-1.923, 5.552, 5.104], [-5.77, -1.11, 5.104], [-7.693, 2.221, 5.104], [-1.923, -1.11, 5.104], [-3.846, 2.221, 5.104], [-5.77, 5.552, 5.104], [-5.774, -1.095, 7.44], [-5.766, 5.548, 7.442], [-7.704, -4.466, 7.462], [-1.921, 5.556, 7.47], [-3.862, 2.226, 7.479], [-7.723, 2.226, 7.484], [-1.923, -1.112, 7.494], [-5.771, -3.326, 8.156], [-1.915, 3.331, 8.231], [-5.804, 3.341, 8.253], [-7.683, -0.002, 8.259], [-3.859, -0.004, 8.26], [-3.856, 6.644, 8.263], [-0.015, -0.003, 8.349], [-5.684, -3.281, 10.472], [-1.899, 3.334, 10.583], [-5.861, 3.33, 10.611], [-7.603, -0.114, 10.615], [-3.896, 0.032, 10.622], [-3.92, 6.567, 10.63], [-7.656, -6.451, 10.749], [-7.586, -2.302, 11.344], [-3.877, 4.323, 11.354], [-3.852, -2.197, 11.417], [-2.025, 1.157, 11.435], [-7.657, 4.644, 11.454], [-5.789, 1.162, 11.462], [-1.905, 7.206, 11.579], [-9.287, 2.16, 11.595], [-7.237, -2.23, 13.661], [-1.572, -1.278, 13.675], [-3.731, 3.963, 13.671], [-4.3, -2.465, 13.71], [-2.528, 1.33, 13.715], [-5.952, -4.943, 13.783], [-5.531, 1.586, 13.787], [-1.986, 6.363, 13.802], [-5.722, -1.673, 14.151], [-2.491, 2.932, 14.228], [-7.202, -3.813, 14.225], [-5.113, 3.219, 14.236], [-4.053, 0.85, 14.251], [-6.499, 5.965, 14.261], [-3.33, 5.44, 14.334], [-8.416, -1.271, 14.375], [-1.478, 0.279, 14.47], [-2.98, -1.891, 14.52], [-2.252, 7.835, 14.54], [-6.81, 1.041, 14.519], [-8.076, 3.679, 14.516], [-7.32, -3.88, 16.496], [-5.251, 3.302, 16.501], [-5.709, -1.552, 16.508], [-6.433, 5.864, 16.513], [-2.419, 3.013, 16.504], [-4.082, 0.745, 16.515], [-8.083, 3.582, 16.533], [-6.885, 1.031, 16.54], [-3.578, 5.563, 16.539], [-8.474, -1.295, 16.547], [-1.3, 0.429, 16.566], [-2.929, -1.861, 16.597], [-2.039, 7.909, 16.603], [-4.079, 0.736, 18.502], [-5.264, 3.306, 18.493], [-6.894, 0.998, 18.53], [-8.508, -1.306, 18.518], [-2.44, 3.045, 18.495], [-6.435, 5.858, 18.499], [-8.072, 3.546, 18.525], [-1.994, 7.915, 18.562], [-3.633, 5.605, 18.52], [-5.698, -1.561, 18.51], [-7.331, -3.876, 18.488], [-1.257, 0.481, 18.532], [-2.89, -1.829, 18.552], [-2.744, -0.199, 19.497], [-3.928, 2.364, 19.473], [-5.556, 0.057, 19.489], [-7.178, -2.253, 19.48], [-1.113, 2.109, 19.478], [-5.112, 4.922, 19.484], [-6.739, 2.618, 19.489], [-8.357, 0.312, 19.507], [-2.299, 4.666, 19.486], [-4.372, -2.51, 19.495], [-5.998, -4.818, 19.474], [-1.849, 9.539, 19.506], [-3.481, 7.227, 19.512], [-1.414, -1.137, 20.47], [-2.597, 1.431, 20.447], [-4.226, -0.885, 20.462], [-5.854, -3.195, 20.445], [-7.474, -5.486, 20.446], [-3.779, 3.98, 20.453], [-5.4, 1.682, 20.456], [-7.026, -0.637, 20.462], [-0.966, 3.727, 20.445], [-4.967, 6.538, 20.469], [-6.592, 4.244, 20.452], [-8.209, 1.936, 20.468], [-2.15, 6.281, 20.469], [-5.406, 1.68, 22.458], [-6.585, 4.245, 22.454], [-8.212, 1.927, 22.459], [-2.154, 6.282, 22.466], [-3.783, 3.986, 22.459], [-5.843, -3.188, 22.449], [-7.473, -5.495, 22.438], [-1.418, -1.148, 22.46], [-4.961, 6.543, 22.471], [-7.028, -0.633, 22.46], [-0.971, 3.729, 22.445], [-2.604, 1.428, 22.446], [-4.221, -0.885, 22.463], [-5.409, 1.679, 24.462], [-6.576, 4.248, 24.453], [-8.214, 1.92, 24.448], [-2.159, 6.28, 24.465], [-3.786, 3.992, 24.465], [-5.835, -3.184, 24.448], [-7.473, -5.499, 24.42], [-1.424, -1.159, 24.45], [-4.959, 6.546, 24.479], [-7.028, -0.632, 24.459], [-0.976, 3.732, 24.439], [-2.613, 1.429, 24.44], [-4.221, -0.888, 24.466], [-4.072, 0.735, 25.43], [-5.259, 3.304, 25.432], [-6.885, 0.991, 25.429], [-8.51, -1.32, 25.422], [-2.445, 3.042, 25.415], [-6.445, 5.864, 25.435], [-8.074, 3.561, 25.396], [-2.007, 7.913, 25.415], [-3.632, 5.607, 25.446], [-5.703, -1.574, 25.436], [-7.329, -3.877, 25.392], [-1.267, 0.482, 25.384], [-2.892, -1.821, 25.443], [-2.731, -0.188, 26.382], [-3.923, 2.358, 26.403], [-5.549, 0.047, 26.42], [-7.186, -2.27, 26.382], [-1.103, 2.094, 26.333], [-5.116, 4.921, 26.428], [-6.745, 2.624, 26.388], [-8.37, 0.305, 26.385], [-2.29, 4.665, 26.405], [-4.379, -2.505, 26.429], [-6.016, -4.816, 26.36], [-1.864, 9.548, 26.326], [-3.476, 7.234, 26.424]]}}, {"contact_face": "(0001)", "contact_strains_percent": [3.0, 3.0], "area_angstrom2": 51.3, "formula": "Co14O45Pt21Si64", "electron_barrier_eV": -0.09, "hole_barrier_eV": 1.21, "interface_energy_J_per_m2": -4.39, "rough_electron_barriers_at_the_semiconductors_upper_and_lower_faces_from_the_field_in_its_middle_eV": [-0.2, 0.01], "k_mesh": [4, 4, 1], "largest_force_eV_per_angstrom": 0.026, "relaxation_settled": true, "thickest_mixed_layer_angstrom": 2.5, "contact_atoms": 80, "contact_atoms_over_3.6_angstrom_from_the_semiconductors": 49, "structure_from_the_learned_potential": {"lattice_angstrom": [[7.693, 0.0, 0.0], [-3.846, 6.662, 0.0], [0.567, 2.421, 41.717]], "species": ["Pt", "Pt", "Pt", "Pt", "Pt", "Pt", "Pt", "O", "O", "O", "O", "O", "O", "O", "Si", "Si", "Si", "Si", "O", "Si", "Si", "Si", "Si", "Si", "Si", "Si", "Si", "Si", "Si", "Si", "Si", "Si", "Si", "Si", "Si", "Si", "Si", "Si", "Si", "Si", "Si", "Si", "Si", "Si", "Si", "Si", "Si", "Si", "Si", "Si", "Si", "Si", "Si", "Si", "Si", "Si", "Si", "Si", "Si", "Si", "Si", "Si", "Si", "Si", "Si", "Si", "Si", "Si", "Si", "Si", "Si", "Si", "Si", "Si", "Si", "O", "O", "Si", "Si", "Si", "Si", "O", "O", "O", "O", "O", "O", "O", "Pt", "Pt", "Pt", "Pt", "Pt", "Pt", "Pt", "O", "O", "O", "O", "O", "O", "O", "Co", "Co", "Co", "Co", "Co", "Co", "Co", "O", "O", "O", "O", "O", "O", "O", "Pt", "Pt", "Pt", "Pt", "Pt", "Pt", "Pt", "O", "O", "O", "O", "O", "O", "O", "Co", "Co", "Co", "Co", "Co", "Co", "Co", "O", "O", "O", "O", "O", "O", "O"], "cartesian_positions_angstrom": [[3.079, 1.429, -16.477], [-1.492, 5.356, -16.482], [0.312, 0.68, -16.463], [1.49, 6.212, -16.461], [0.751, 3.494, -16.445], [5.761, 2.459, -16.443], [3.532, 4.234, -16.432], [-1.652, 5.461, -14.501], [1.658, 6.111, -14.469], [3.147, 1.355, -14.337], [0.461, 0.956, -14.314], [0.691, 3.567, -14.231], [5.769, 2.452, -14.213], [3.381, 3.946, -14.191], [1.954, 0.213, -13.834], [1.892, 4.724, -13.749], [-0.297, 2.325, -13.666], [4.142, 2.526, -13.656], [-1.858, 4.466, -11.752], [-1.905, 6.111, -11.624], [1.914, 5.323, -11.459], [3.91, 2.189, -11.348], [-0.054, 2.126, -11.342], [0.109, 6.647, -10.628], [3.759, 6.592, -10.623], [5.79, 3.265, -10.607], [1.916, 3.191, -10.544], [0.038, 6.67, -8.262], [3.821, 6.654, -8.259], [-1.911, 3.41, -8.246], [1.926, 3.28, -8.208], [5.779, 1.16, -7.472], [1.926, 1.064, -7.463], [0.031, 4.458, -7.455], [3.83, 4.446, -7.454], [1.923, 1.11, -5.104], [0.0, 4.442, -5.104], [5.77, 1.11, -5.104], [3.846, 4.442, -5.104], [3.846, 2.221, -4.318], [1.923, 5.552, -4.318], [0.0, 2.221, -4.318], [-1.923, 5.552, -4.318], [3.846, 2.221, -1.963], [1.923, 5.552, -1.963], [0.0, 2.221, -1.963], [-1.923, 5.552, -1.963], [-1.923, 3.331, -1.178], [-3.846, 6.662, -1.178], [1.923, 3.331, -1.178], [0.0, 6.662, -1.178], [-1.923, 3.331, 1.178], [-3.846, 6.662, 1.178], [1.923, 3.331, 1.178], [0.0, 6.662, 1.178], [0.0, 4.442, 1.963], [1.923, 1.11, 1.963], [3.846, 4.442, 1.963], [5.77, 1.11, 1.963], [0.0, 4.442, 4.318], [1.923, 1.11, 4.318], [3.846, 4.442, 4.318], [5.77, 1.11, 4.318], [1.923, 5.552, 5.104], [3.846, 2.221, 5.104], [-1.923, 5.552, 5.104], [0.0, 2.221, 5.104], [1.973, 5.705, 7.422], [-1.963, 5.627, 7.444], [3.75, 2.371, 7.46], [0.087, 2.276, 7.531], [3.796, 0.124, 7.898], [0.088, 0.098, 8.32], [1.893, 3.599, 8.425], [5.762, 2.801, 8.565], [-1.866, 4.452, 8.622], [-0.23, 6.61, 9.509], [-3.561, 6.593, 10.707], [1.947, 4.181, 10.799], [5.724, 2.057, 10.871], [-0.317, 6.378, 11.057], [3.133, 5.359, 11.264], [-0.471, 1.305, 11.34], [0.469, 4.933, 11.376], [-1.978, 6.453, 11.394], [4.569, 0.929, 11.532], [2.204, 2.803, 11.528], [5.51, 3.466, 11.557], [3.091, 5.429, 13.534], [2.365, 2.708, 13.541], [-0.307, 1.58, 13.544], [5.35, 3.567, 13.559], [0.329, 4.668, 13.552], [-1.932, 6.456, 13.561], [4.631, 0.841, 13.615], [4.676, 0.763, 15.568], [-1.906, 6.461, 15.537], [3.043, 5.494, 15.524], [2.479, 2.652, 15.533], [-0.264, 1.696, 15.528], [0.285, 4.562, 15.53], [5.241, 3.611, 15.548], [1.386, 5.823, 16.473], [-1.362, 4.873, 16.478], [3.586, 3.918, 16.47], [3.03, 1.073, 16.482], [0.286, 0.112, 16.469], [0.839, 2.969, 16.466], [5.783, 2.025, 16.486], [1.933, 4.236, 17.406], [-0.808, 3.292, 17.411], [4.132, 2.342, 17.415], [-0.258, 6.145, 17.414], [4.684, 5.193, 17.409], [1.378, 1.384, 17.407], [6.335, 0.426, 17.41], [4.134, 2.34, 19.408], [1.382, 1.384, 19.407], [6.337, 0.428, 19.41], [1.932, 4.244, 19.408], [-0.808, 3.29, 19.409], [-0.262, 6.143, 19.41], [4.68, 5.192, 19.409], [4.138, 2.34, 21.4], [1.385, 1.384, 21.404], [6.339, 0.434, 21.41], [1.935, 4.252, 21.408], [-0.805, 3.292, 21.408], [-0.265, 6.144, 21.406], [4.678, 5.193, 21.408], [4.682, 0.757, 22.338], [-1.911, 6.464, 22.342], [3.035, 5.512, 22.352], [2.486, 2.652, 22.331], [-0.264, 1.705, 22.348], [0.287, 4.563, 22.346], [5.236, 3.603, 22.34], [1.376, 5.846, 23.289], [-1.364, 4.877, 23.288], [3.592, 3.912, 23.27], [3.03, 1.067, 23.255], [0.289, 0.113, 23.297], [0.838, 2.979, 23.279], [5.789, 2.024, 23.271]]}, "structure_relaxed_in_r2scan": {"lattice_angstrom": [[7.693, 0.0, 0.0], [-3.846, 6.662, 0.0], [0.549, 2.423, 41.647]], "species": ["Pt", "Pt", "Pt", "Pt", "Pt", "Pt", "Pt", "O", "O", "O", "O", "O", "O", "O", "Si", "Si", "Si", "Si", "O", "Si", "Si", "Si", "Si", "Si", "Si", "Si", "Si", "Si", "Si", "Si", "Si", "Si", "Si", "Si", "Si", "Si", "Si", "Si", "Si", "Si", "Si", "Si", "Si", "Si", "Si", "Si", "Si", "Si", "Si", "Si", "Si", "Si", "Si", "Si", "Si", "Si", "Si", "Si", "Si", "Si", "Si", "Si", "Si", "Si", "Si", "Si", "Si", "Si", "Si", "Si", "Si", "Si", "Si", "Si", "Si", "O", "O", "Si", "Si", "Si", "Si", "O", "O", "O", "O", "O", "O", "O", "Pt", "Pt", "Pt", "Pt", "Pt", "Pt", "Pt", "O", "O", "O", "O", "O", "O", "O", "Co", "Co", "Co", "Co", "Co", "Co", "Co", "O", "O", "O", "O", "O", "O", "O", "Pt", "Pt", "Pt", "Pt", "Pt", "Pt", "Pt", "O", "O", "O", "O", "O", "O", "O", "Co", "Co", "Co", "Co", "Co", "Co", "Co", "O", "O", "O", "O", "O", "O", "O"], "cartesian_positions_angstrom": [[3.088, 1.413, -16.46], [-1.466, 5.332, -16.473], [0.328, 0.654, -16.45], [1.501, 6.231, -16.453], [0.771, 3.498, -16.425], [5.775, 2.449, -16.422], [3.544, 4.255, -16.417], [-1.63, 5.448, -14.483], [1.665, 6.115, -14.451], [3.152, 1.343, -14.323], [0.48, 0.943, -14.305], [0.705, 3.56, -14.216], [5.78, 2.436, -14.199], [3.388, 3.942, -14.177], [1.966, 0.202, -13.842], [1.9, 4.718, -13.759], [-0.282, 2.311, -13.678], [4.15, 2.522, -13.671], [-1.824, 4.443, -11.748], [-1.893, 6.082, -11.62], [1.914, 5.318, -11.464], [3.919, 2.19, -11.344], [-0.053, 2.099, -11.341], [0.115, 6.643, -10.621], [3.767, 6.561, -10.622], [5.805, 3.25, -10.597], [1.91, 3.175, -10.55], [0.051, 6.668, -8.26], [3.822, 6.64, -8.263], [-1.901, 3.413, -8.251], [1.929, 3.265, -8.209], [5.785, 1.159, -7.473], [1.928, 1.053, -7.464], [0.039, 4.457, -7.454], [3.83, 4.434, -7.456], [1.923, 1.11, -5.104], [0.0, 4.442, -5.104], [5.77, 1.11, -5.104], [3.846, 4.442, -5.104], [3.846, 2.221, -4.318], [1.923, 5.552, -4.318], [0.0, 2.221, -4.318], [-1.923, 5.552, -4.318], [3.846, 2.221, -1.963], [1.923, 5.552, -1.963], [0.0, 2.221, -1.963], [-1.923, 5.552, -1.963], [-1.923, 3.331, -1.178], [-3.846, 6.662, -1.178], [1.923, 3.331, -1.178], [0.0, 6.662, -1.178], [-1.923, 3.331, 1.178], [-3.846, 6.662, 1.178], [1.923, 3.331, 1.178], [0.0, 6.662, 1.178], [0.0, 4.442, 1.963], [1.923, 1.11, 1.963], [3.846, 4.442, 1.963], [5.77, 1.11, 1.963], [0.0, 4.442, 4.318], [1.923, 1.11, 4.318], [3.846, 4.442, 4.318], [5.77, 1.11, 4.318], [1.923, 5.552, 5.104], [3.846, 2.221, 5.104], [-1.923, 5.552, 5.104], [0.0, 2.221, 5.104], [1.968, 5.703, 7.433], [-1.984, 5.632, 7.442], [3.72, 2.322, 7.474], [0.052, 2.303, 7.525], [3.78, 0.079, 7.991], [0.069, 0.116, 8.303], [1.88, 3.587, 8.429], [5.718, 2.812, 8.562], [-1.969, 4.458, 8.616], [-0.246, 6.532, 9.588], [-3.607, 6.601, 10.698], [1.934, 4.173, 10.807], [5.714, 2.072, 10.868], [-0.34, 6.369, 11.165], [3.106, 5.359, 11.252], [-0.491, 1.32, 11.323], [0.478, 4.908, 11.391], [-2.041, 6.461, 11.351], [4.589, 0.943, 11.503], [2.227, 2.792, 11.513], [5.502, 3.484, 11.537], [3.097, 5.42, 13.51], [2.391, 2.685, 13.529], [-0.301, 1.606, 13.522], [5.347, 3.585, 13.544], [0.355, 4.633, 13.529], [-1.919, 6.462, 13.497], [4.655, 0.858, 13.575], [4.687, 0.762, 15.528], [-1.885, 6.46, 15.485], [3.054, 5.492, 15.486], [2.492, 2.646, 15.512], [-0.252, 1.701, 15.495], [0.301, 4.555, 15.498], [5.249, 3.615, 15.523], [1.398, 5.821, 16.437], [-1.349, 4.872, 16.442], [3.597, 3.919, 16.442], [3.044, 1.07, 16.447], [0.3, 0.112, 16.43], [0.852, 2.967, 16.438], [5.793, 2.025, 16.451], [1.944, 4.238, 17.375], [-0.799, 3.29, 17.377], [4.142, 2.338, 17.382], [-0.245, 6.142, 17.376], [4.696, 5.196, 17.374], [1.388, 1.378, 17.373], [6.349, 0.426, 17.372], [4.14, 2.337, 19.37], [1.389, 1.381, 19.368], [6.346, 0.427, 19.369], [1.939, 4.244, 19.372], [-0.802, 3.292, 19.37], [-0.252, 6.14, 19.37], [4.685, 5.193, 19.371], [4.139, 2.337, 21.357], [1.387, 1.382, 21.361], [6.341, 0.43, 21.365], [1.938, 4.248, 21.369], [-0.801, 3.293, 21.362], [-0.261, 6.138, 21.363], [4.677, 5.192, 21.367], [4.685, 0.753, 22.292], [-1.909, 6.461, 22.295], [3.038, 5.512, 22.31], [2.489, 2.647, 22.289], [-0.263, 1.704, 22.3], [0.29, 4.56, 22.304], [5.238, 3.602, 22.294], [1.38, 5.843, 23.25], [-1.363, 4.874, 23.246], [3.594, 3.908, 23.229], [3.033, 1.057, 23.204], [0.288, 0.115, 23.252], [0.839, 2.972, 23.234], [5.79, 2.027, 23.218]]}}, {"contact_face": "(0001)", "contact_strains_percent": [3.0, 3.0], "area_angstrom2": 51.3, "formula": "Co14O44Pt21Si73", "electron_barrier_eV": 0.21, "hole_barrier_eV": 0.9, "interface_energy_J_per_m2": -4.22, "rough_electron_barriers_at_the_semiconductors_upper_and_lower_faces_from_the_field_in_its_middle_eV": [0.68, -0.26], "k_mesh": [4, 4, 1], "largest_force_eV_per_angstrom": 0.053, "relaxation_settled": true, "thickest_mixed_layer_angstrom": 3.2, "contact_atoms": 79, "contact_atoms_over_3.6_angstrom_from_the_semiconductors": 49, "structure_from_the_learned_potential": {"lattice_angstrom": [[7.693, 0.0, 0.0], [-3.846, 6.662, 0.0], [-4.32, 2.833, 44.464]], "species": ["Pt", "Pt", "Pt", "Pt", "Pt", "Pt", "Pt", "O", "O", "O", "O", "O", "O", "O", "Si", "Si", "Si", "Si", "Si", "O", "Si", "Si", "Si", "Si", "Si", "Si", "Si", "Si", "Si", "Si", "Si", "Si", "Si", "Si", "Si", "Si", "Si", "Si", "Si", "Si", "Si", "Si", "Si", "Si", "Si", "Si", "Si", "Si", "Si", "Si", "Si", "Si", "Si", "Si", "Si", "Si", "Si", "Si", "Si", "Si", "Si", "Si", "Si", "Si", "Si", "Si", "Si", "Si", "Si", "Si", "Si", "Si", "Si", "Si", "Si", "Si", "Si", "Si", "Si", "Si", "O", "Si", "Si", "Si", "O", "O", "Si", "O", "Si", "O", "Si", "O", "O", "Si", "O", "Si", "Pt", "Pt", "Pt", "Pt", "Pt", "Pt", "Pt", "O", "O", "O", "O", "O", "O", "O", "Co", "Co", "Co", "Co", "Co", "Co", "Co", "O", "O", "O", "O", "O", "O", "O", "Pt", "Pt", "Pt", "Pt", "Pt", "Pt", "Pt", "O", "O", "O", "O", "O", "O", "O", "Co", "Co", "Co", "Co", "Co", "Co", "Co", "O", "O", "O", "O", "O", "O", "O"], "cartesian_positions_angstrom": [[1.78, 5.13, -16.499], [6.347, 1.234, -16.485], [-3.184, 5.854, -16.478], [1.32, 2.248, -16.465], [4.035, 2.963, -16.47], [-0.932, 4.05, -16.464], [3.324, 0.204, -16.458], [1.77, 5.339, -14.518], [4.052, 2.752, -14.475], [6.665, 1.272, -14.344], [-3.239, 5.766, -14.302], [1.38, 2.336, -14.26], [3.002, 0.181, -14.257], [-0.922, 4.043, -14.247], [2.846, 6.283, -13.849], [2.977, 1.848, -13.752], [-1.692, 5.484, -13.706], [-0.181, 2.586, -13.699], [2.223, 5.988, -11.622], [2.224, 4.353, -11.606], [3.626, 1.971, -11.443], [-1.826, 5.48, -11.38], [-0.157, 2.299, -11.371], [5.533, 3.259, -10.656], [0.142, 6.534, -10.62], [1.847, 3.127, -10.576], [0.21, 0.122, -10.539], [5.706, 3.314, -8.286], [0.056, 6.631, -8.258], [1.899, 3.357, -8.231], [0.058, 0.036, -8.206], [-0.046, 4.421, -7.468], [3.834, 4.461, -7.46], [5.792, 1.111, -7.459], [1.988, 1.126, -7.457], [1.923, 1.11, -5.104], [0.0, 4.442, -5.104], [5.77, 1.11, -5.104], [3.846, 4.442, -5.104], [3.846, 2.221, -4.318], [1.923, 5.552, -4.318], [0.0, 2.221, -4.318], [-1.923, 5.552, -4.318], [3.846, 2.221, -1.963], [1.923, 5.552, -1.963], [0.0, 2.221, -1.963], [-1.923, 5.552, -1.963], [-1.923, 3.331, -1.178], [-3.846, 6.662, -1.178], [1.923, 3.331, -1.178], [0.0, 6.662, -1.178], [-1.923, 3.331, 1.178], [-3.846, 6.662, 1.178], [1.923, 3.331, 1.178], [0.0, 6.662, 1.178], [0.0, 4.442, 1.963], [1.923, 1.11, 1.963], [3.846, 4.442, 1.963], [5.77, 1.11, 1.963], [0.0, 4.442, 4.318], [1.923, 1.11, 4.318], [3.846, 4.442, 4.318], [5.77, 1.11, 4.318], [1.923, 5.552, 5.104], [3.846, 2.221, 5.104], [-1.923, 5.552, 5.104], [0.0, 2.221, 5.104], [0.018, 2.212, 7.418], [-1.935, 5.576, 7.471], [1.864, 5.536, 7.48], [3.874, 2.208, 7.481], [7.635, 0.007, 8.198], [-1.861, 3.34, 8.208], [1.927, 3.295, 8.242], [3.81, 0.007, 8.371], [7.555, 0.035, 10.527], [-1.738, 3.307, 10.541], [2.092, 3.298, 10.606], [3.677, 0.096, 10.767], [4.058, 4.437, 11.078], [1.198, 4.518, 11.277], [1.688, 1.107, 11.47], [5.69, 1.159, 11.506], [-0.296, 4.5, 11.991], [1.373, 0.748, 13.088], [-0.017, 3.148, 13.077], [3.896, 4.127, 13.32], [2.579, 3.21, 13.393], [5.67, 1.63, 13.917], [5.071, 3.235, 14.108], [-0.394, 5.876, 14.165], [3.676, 5.524, 14.177], [4.242, 0.728, 14.204], [1.176, 3.25, 14.224], [0.999, 4.927, 14.465], [0.773, 0.273, 14.546], [-0.742, 1.45, 15.846], [-1.711, 6.042, 16.126], [1.822, 2.255, 16.151], [5.101, 3.388, 16.276], [3.235, 5.341, 16.307], [4.428, 0.723, 16.329], [0.574, 4.596, 16.446], [4.608, 0.569, 18.289], [-0.339, 1.486, 18.234], [5.178, 3.392, 18.258], [3.021, 5.301, 18.278], [2.413, 2.421, 18.267], [0.252, 4.351, 18.344], [-1.944, 6.223, 18.278], [-0.318, 5.934, 19.241], [6.29, 0.234, 19.192], [4.062, 2.128, 19.207], [1.896, 4.014, 19.223], [1.322, 1.166, 19.188], [-0.864, 3.052, 19.193], [4.646, 4.98, 19.212], [-1.409, 4.654, 20.151], [1.352, 5.62, 20.15], [2.97, 0.862, 20.144], [0.781, 2.746, 20.136], [-3.614, 6.564, 20.131], [5.728, 1.806, 20.133], [3.539, 3.708, 20.143], [5.728, 1.808, 22.135], [0.782, 2.751, 22.133], [-1.41, 4.654, 22.143], [-3.616, 6.564, 22.131], [3.538, 3.71, 22.14], [1.344, 5.614, 22.141], [2.978, 0.855, 22.136], [5.727, 1.81, 24.136], [0.785, 2.758, 24.13], [-1.41, 4.655, 24.141], [-3.612, 6.565, 24.13], [3.542, 3.714, 24.14], [1.34, 5.608, 24.139], [2.989, 0.852, 24.131], [4.631, 0.531, 25.072], [-0.312, 1.488, 25.067], [5.183, 3.391, 25.082], [2.988, 5.297, 25.074], [2.432, 2.437, 25.062], [0.236, 4.345, 25.078], [-1.956, 6.25, 25.068], [-0.306, 5.927, 26.006], [6.282, 0.224, 26.015], [4.075, 2.108, 26.009], [1.892, 4.03, 26.006], [1.331, 1.175, 25.984], [-0.866, 3.069, 26.022], [4.645, 4.997, 26.017]]}, "structure_relaxed_in_r2scan": {"lattice_angstrom": [[7.693, 0.0, 0.0], [-3.846, 6.662, 0.0], [-4.323, 2.847, 44.431]], "species": ["Pt", "Pt", "Pt", "Pt", "Pt", "Pt", "Pt", "O", "O", "O", "O", "O", "O", "O", "Si", "Si", "Si", "Si", "Si", "O", "Si", "Si", "Si", "Si", "Si", "Si", "Si", "Si", "Si", "Si", "Si", "Si", "Si", "Si", "Si", "Si", "Si", "Si", "Si", "Si", "Si", "Si", "Si", "Si", "Si", "Si", "Si", "Si", "Si", "Si", "Si", "Si", "Si", "Si", "Si", "Si", "Si", "Si", "Si", "Si", "Si", "Si", "Si", "Si", "Si", "Si", "Si", "Si", "Si", "Si", "Si", "Si", "Si", "Si", "Si", "Si", "Si", "Si", "Si", "Si", "O", "Si", "Si", "Si", "O", "O", "Si", "O", "Si", "O", "Si", "O", "O", "Si", "O", "Si", "Pt", "Pt", "Pt", "Pt", "Pt", "Pt", "Pt", "O", "O", "O", "O", "O", "O", "O", "Co", "Co", "Co", "Co", "Co", "Co", "Co", "O", "O", "O", "O", "O", "O", "O", "Pt", "Pt", "Pt", "Pt", "Pt", "Pt", "Pt", "O", "O", "O", "O", "O", "O", "O", "Co", "Co", "Co", "Co", "Co", "Co", "Co", "O", "O", "O", "O", "O", "O", "O"], "cartesian_positions_angstrom": [[1.781, 5.13, -16.495], [6.353, 1.242, -16.475], [-3.196, 5.846, -16.46], [1.352, 2.226, -16.447], [4.06, 2.937, -16.463], [-0.916, 4.034, -16.449], [3.338, 0.173, -16.448], [1.762, 5.344, -14.511], [4.07, 2.733, -14.458], [6.673, 1.262, -14.334], [-3.242, 5.762, -14.288], [1.397, 2.313, -14.243], [3.008, 0.168, -14.248], [-0.906, 4.024, -14.235], [2.851, 6.277, -13.861], [2.986, 1.829, -13.757], [-1.687, 5.471, -13.726], [-0.166, 2.566, -13.705], [2.206, 5.95, -11.628], [2.193, 4.319, -11.656], [3.615, 1.953, -11.45], [-1.837, 5.457, -11.387], [-0.162, 2.286, -11.36], [5.513, 3.236, -10.658], [0.132, 6.512, -10.623], [1.845, 3.121, -10.579], [0.19, 0.091, -10.543], [5.706, 3.307, -8.285], [0.051, 6.628, -8.264], [1.908, 3.376, -8.244], [0.07, 0.04, -8.208], [-0.046, 4.42, -7.47], [3.841, 4.469, -7.459], [5.79, 1.105, -7.462], [1.99, 1.138, -7.458], [1.923, 1.11, -5.104], [0.0, 4.442, -5.104], [5.77, 1.11, -5.104], [3.846, 4.442, -5.104], [3.846, 2.221, -4.318], [1.923, 5.552, -4.318], [0.0, 2.221, -4.318], [-1.923, 5.552, -4.318], [3.846, 2.221, -1.963], [1.923, 5.552, -1.963], [0.0, 2.221, -1.963], [-1.923, 5.552, -1.963], [-1.923, 3.331, -1.178], [-3.846, 6.662, -1.178], [1.923, 3.331, -1.178], [0.0, 6.662, -1.178], [-1.923, 3.331, 1.178], [-3.846, 6.662, 1.178], [1.923, 3.331, 1.178], [0.0, 6.662, 1.178], [0.0, 4.442, 1.963], [1.923, 1.11, 1.963], [3.846, 4.442, 1.963], [5.77, 1.11, 1.963], [0.0, 4.442, 4.318], [1.923, 1.11, 4.318], [3.846, 4.442, 4.318], [5.77, 1.11, 4.318], [1.923, 5.552, 5.104], [3.846, 2.221, 5.104], [-1.923, 5.552, 5.104], [0.0, 2.221, 5.104], [0.022, 2.209, 7.421], [-1.933, 5.583, 7.477], [1.853, 5.54, 7.487], [3.872, 2.224, 7.479], [7.63, 0.004, 8.203], [-1.857, 3.345, 8.207], [1.923, 3.298, 8.256], [3.801, 0.033, 8.36], [7.545, 0.016, 10.54], [-1.707, 3.294, 10.544], [2.102, 3.283, 10.622], [3.628, 0.074, 10.751], [4.078, 4.414, 11.065], [1.271, 4.52, 11.32], [1.66, 1.127, 11.461], [5.656, 1.14, 11.464], [-0.274, 4.551, 11.917], [1.378, 0.753, 13.096], [-0.035, 3.158, 13.038], [3.894, 4.12, 13.313], [2.584, 3.199, 13.409], [5.655, 1.63, 13.869], [5.051, 3.22, 14.118], [-0.414, 5.848, 14.113], [3.685, 5.513, 14.185], [4.242, 0.702, 14.212], [1.151, 3.227, 14.178], [0.972, 4.901, 14.466], [0.768, 0.272, 14.551], [-0.754, 1.466, 15.815], [-1.711, 6.032, 16.127], [1.75, 2.242, 16.134], [5.082, 3.363, 16.271], [3.258, 5.305, 16.313], [4.442, 0.704, 16.312], [0.624, 4.629, 16.443], [4.617, 0.571, 18.281], [-0.336, 1.491, 18.224], [5.177, 3.388, 18.253], [3.029, 5.29, 18.275], [2.415, 2.426, 18.266], [0.267, 4.36, 18.34], [-1.941, 6.22, 18.282], [-0.312, 5.936, 19.242], [6.299, 0.238, 19.19], [4.067, 2.129, 19.208], [1.899, 4.012, 19.231], [1.328, 1.171, 19.192], [-0.859, 3.054, 19.194], [4.651, 4.979, 19.22], [-1.4, 4.651, 20.154], [1.361, 5.625, 20.15], [2.973, 0.863, 20.146], [0.782, 2.746, 20.141], [-3.609, 6.566, 20.136], [5.734, 1.807, 20.134], [3.544, 3.705, 20.147], [5.734, 1.809, 22.131], [0.785, 2.752, 22.132], [-1.403, 4.655, 22.141], [-3.612, 6.564, 22.13], [3.543, 3.708, 22.139], [1.352, 5.616, 22.137], [2.983, 0.857, 22.133], [5.728, 1.81, 24.131], [0.788, 2.758, 24.126], [-1.406, 4.653, 24.136], [-3.607, 6.564, 24.126], [3.546, 3.715, 24.136], [1.346, 5.611, 24.131], [2.99, 0.853, 24.125], [4.633, 0.532, 25.063], [-0.306, 1.488, 25.058], [5.188, 3.39, 25.074], [2.994, 5.298, 25.066], [2.436, 2.437, 25.054], [0.242, 4.348, 25.066], [-1.952, 6.248, 25.06], [-0.298, 5.923, 25.99], [6.286, 0.223, 26.009], [4.075, 2.109, 26.003], [1.896, 4.036, 25.997], [1.333, 1.175, 25.968], [-0.862, 3.066, 26.013], [4.654, 4.991, 26.012]]}}], "notes_on_the_results": {"notes": ["at electron barriers under 0.11 eV the Fermi level is inside r²SCAN's own conduction band, whose electrons may hold the barrier up", "in all of its cells the two crystals have mixed, so the interface isn't abrupt: the barrier there is that of the mixed layer found, and not of the contact's own crystal and face, and the interface energy includes the heat of that reaction, as far as this thin cell and short search let it go", "the search could add or remove atoms at the chemical potentials given, as if from a reservoir, and the interface energy includes what that gained; had the two crystals been their only source, with pure elements left over, the same cells would give −2.07 J/m², or less if those elements reacted in turn"]}, "run_times": ["structure search with the learned potential PET-MAD, 3 runs (144 to 273 atoms): 954 to 1,514 s each on 16 vCPUs (AMD EPYC).", "r²SCAN relaxation in our DFT code, 3 runs (144 to 273 atoms): 116 to 401 s each on 16 vCPUs (AMD EPYC).", "r²SCAN single point in our DFT code (273 atoms): 1,101 s on 60 vCPUs (AMD EPYC).", "r²SCAN single point in our DFT code, 2 runs (144 to 152 atoms): 129 to 148 s each on 16 vCPUs (AMD EPYC)."]}